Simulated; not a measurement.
{"formula": "NiZr2S4", "space_group": "Cm", "property": "band gap", "method": {"name": "HSE06, without phonons or spin–orbit coupling, but for the values that name the coupling", "program": "dft", "known_error": "In our tests on eight compounds of Cr, Fe, Co or Ni without moments, HSE06's gap was always wider than the measured one, by 0.5 to 2.3 eV, about as much as it lay above plain r²SCAN's."}, "notes": ["The change that spin–orbit coupling makes to the gap is from HSE06 made self-consistent with it."], "values": {"band_gap_eV": 0.75, "gap_type": "direct", "valence_top_at": "Γ", "conduction_bottom_at": "Γ", "least_direct_gap_eV": 0.75, "band_gap_with_spin_orbit_eV": 0.75, "least_direct_gap_with_spin_orbit_eV": 0.75}, "structure": {"cell": {"a": 13.239, "b": 3.687, "c": 6.316, "beta": 118.49}, "sites": [["Ni", "2a", 0, 0, 0], ["Zr", "2a", 0.1767, 0, 0.8499], ["Zr", "2a", 0.6725, 0, 0.3342], ["S", "2a", 0.0494, 0, 0.3883], ["S", "2a", 0.3019, 0, 0.3035], ["S", "2a", 0.5443, 0, 0.8753], ["S", "2a", 0.8029, 0, 0.807]], "relaxed_in": "r²SCAN", "starting_structure": "a calculated one from the Materials Project"}, "ground_state": {"method": "r²SCAN", "program": "dft", "energy_above_hull_meV_per_atom": 0, "band_gap_eV": 0.18, "magnetic_order": "none"}, "run_times": {"this_property": ["HSE06 single point with band energies, 2 runs (7 atoms, 135 k-points): 28 s (bands at 4 k-points) and 34 s (bands at 5 k-points) on 16 vCPUs (AMD EPYC).", "HSE06 single point (7 atoms, 135 k-points): 1.7 min on 16 vCPUs (AMD EPYC).", "r²SCAN+SOC single point with band energies (7 atoms, 96 k-points, with a search for the band edges over many further k-points): 11 s on 16 vCPUs (AMD EPYC).", "HSE06+SOC single point with band energies, 2 runs (7 atoms, 135 k-points): 3.8 min (bands at 5 k-points) and 4.0 min (bands at 1 k-point) on 16 vCPUs (AMD EPYC).", "Together these used 2.8 vCPU-hours."]}}